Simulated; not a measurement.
{"formula": "CaYNiSe3", "space_group": "C2/m", "property": "magnetic ground state among collinear orders", "method": {"name": "r²SCAN", "program": "dft", "known_error": "On metals of V to Ni other than oxides and halides in our tests, it told rightly whether a magnet has a net moment or is an antiferromagnet in 82 of 96, made strong magnets' net moments 14% too large on average, and gave moments to 13 of 22 that have no magnetic order. Its competing phases and elements may have used any of our builds. Put on one zero, their energies agreed within 0.13 meV per atom in nine of ten, but about one magnetic run in fifty ended in another state."}, "notes": ["The moments are spins alone, and a site's is that within a sphere whose radius is about 0.4 of its atom's shortest bond.", "A label such as Se1 counts that element's sites, in the structure's order.", "Plain r²SCAN's moments in the antiferromagnetic metals that we tested were about right where the measured ones are large, but 1 to 2 μB too high where those are about 2 μB or less. Plain r²SCAN also gives moments, small or large, to many metals that have no magnetic order.", "Without a U, r²SCAN can turn an insulating sulfide or selenide with moments into a metal, as r²SCAN did GaV₄S₈ in our tests, though most such metals had no gap in HSE06 either."], "caution": "Some of these results are doubtful; see the notes after them.", "structure": {"cell": {"a": 13.192, "b": 3.98, "c": 10.544, "beta": 93.22}, "sites": [["Ca", "4i", 0.244, 0, 0.2668], ["Y", "2a", 0, 0, 0], ["Y", "2c", 0, 0, 0.5], ["Ni", "4i", 0.4814, 0, 0.7525], ["Se", "4i", 0.0876, 0, 0.7535], ["Se", "4i", 0.3592, 0, 0.9139], ["Se", "4i", 0.3596, 0, 0.5697]], "relaxed_in": "r²SCAN", "starting_structure": "a calculated one from the Alexandria database"}, "values": {"magnetic_order": "antiferromagnetic", "kind_of_order_is_decided_in_this_method": false, "net_moment_μB_per_formula_unit": 0.0, "site_moments_μB": {"Ni": [0.84, -0.84], "Se1": [0.04, -0.04], "Se2": [0.03, -0.03]}, "list_of_orders_from_another_structure_or_filling": [{"order": "parallel spins", "energy_meV_per_magnetic_atom": 0}, {"order": "spins opposed in none of the Ni–Ni pairs at 3.98 Å, none at 5.29 Å and all at 6.88 Å", "energy_meV_per_magnetic_atom": 2.3}, {"order": "the ground state's order (spins opposed in none of the Ni–Ni pairs at 3.98 Å, half at 5.29 Å and none at 6.88 Å)", "energy_meV_per_magnetic_atom": 5.3}, {"order": "spins opposed in none of the Ni–Ni pairs at 3.98 Å, half at 5.29 Å and all at 6.88 Å", "energy_meV_per_magnetic_atom": 6.7}, {"order": "spins opposed in all of the Ni–Ni pairs at 3.98 Å, half at 5.29 Å and half at 6.88 Å", "energy_meV_per_magnetic_atom": 42}]}, "ground_state": {"method": "r²SCAN", "program": "dft", "energy_above_hull_meV_per_atom": 96}, "notes_on_the_results": {"notes": ["By their coarse meshes of k-points, the list's energies can be several meV off.", "The runs in the list of orders had another structure, spin state or filling of the orbitals than the ground state, so their energies don't measure the coupling of its spins.", "The crystal's relaxation began in space group Cmcm with 12 atoms in the primitive cell, and didn't keep that symmetry.", "The magnetic order is undecided, since the lowest states are too close to rank with confidence. One of them has a net moment of 1.0 μB per formula unit, and the values are for another. Spins are parallel out to 5.22 Å, and opposed in all of the Ni–Ni pairs at 5.37 Å and in none at 6.56 Å. The spins form (001) layers 5.3 Å apart, two up and two down.", "This is the lowest state found from 11 collinear starts. The list's distances and energies, per Ni, are from rougher runs with fewer k-points, on the structure to which parallel spins first relaxed. With the two compared states relaxed and with the full k-points, this state lies 1.8 meV per Ni below parallel spins. The list leaves out further states, from +35 up.", "This order ends lower than in the list, after a relaxation that strains the crystal by up to 2.8% and shifts atoms by up to 0.18 Å.", "Parallel spins gain 4.6 meV per Ni when they are relaxed from this order's own structure. The comparison of the orders is with that state, on a finer k-mesh than the other final runs', on whose own mesh it lies 1.8 meV per Ni above this one."]}}